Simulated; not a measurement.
{"formula": "Ga2SeS2", "space_group": "I4_1md", "property": "surface energy and band edges", "of": {"face": "(1 1 0)", "termination": "Ga, with half a plane of S at 0.11 Å and Se at 1.31 Å beneath it as cut"}, "method": {"name": "r²SCAN+rVV10 on a slab, with HSE06 for the band edges that are marked so", "program": "dft", "known_error": "In our tests on ten faces, ionisation energies were on average 0.4 eV off in HSE06 and 0.8 in r²SCAN, and up to 1.1 and 1.7 too low (MgO), and seven faces' affinities 0.3 and 0.4 eV off on average, and up to 0.9 and 1.2; the surface energy is untested."}, "notes": ["The band edges are the crystal's own, and leave out the face's states in the gap.", "The cut isn't flat, but goes round some atoms.", "The cut breaks 8.0 Ga–S (2.34 Å) bonds per nm², for the two new faces together.", "The slab is bare and stoichiometric. A learned potential (PET-OMat) chose its cut and starting positions, from which r²SCAN+rVV10 relaxed it, with its middle held. A reconstruction may have been missed.", "The remaining notes are on the crystal's structure and ground state.", "The gap in r²SCAN+rVV10 is typically 20 to 30% too narrow, by our tests."], "caution": "Some of these results are doubtful; see the notes after them.", "values": {"surface_energy_J_per_m2": 0.62, "ionisation_energy_eV": 6.12, "electron_affinity_eV": 3.23, "ionisation_energy_hse06_eV": 6.45, "electron_affinity_hse06_eV": 2.95, "gap_at_face_eV": 2.78, "empty_surface_states_below_conduction_bottom_eV": 0.12, "tensile_surface_stress_averaged_over_directions_N_per_m": -0.2, "outer_atoms_move_out_from_slab_middle_A": {"Ga": -0.56}}, "structure": {"cell": {"a": 6.854, "c": 10.354}, "sites": [["Ga", "8b", 0, 0.2292, 0], ["Se", "4a", 0, 0, 0.6108], ["S", "8b", 0, 0.252, 0.2198]], "relaxed_in": "r²SCAN+rVV10", "starting_structure": "a calculated one from the Open Quantum Materials Database", "slab": {"atoms": 50, "thickness_A": 24.2, "surface_cell": {"a": 7.09, "b": 7.09, "gamma": 93.8}}}, "ground_state": {"method": "r²SCAN+rVV10", "program": "dft", "energy_above_hull_meV_per_atom": 9, "magnetic_order": "none"}, "notes_on_the_results": {"notes": ["Relaxing forms new Ga–S bonds of 2.34 Å in place of severed ones.", "It moves Ga atoms by up to 1.2 Å, so the values are of a face that has rearranged, and may no longer end as it was cut."]}, "run_times": {"this_property": ["The learned potential PET-OMat, first guess at the structure, which DFT may not use (10 atoms): 8 s on 4 vCPUs (AMD EPYC).", "The learned potential PET-OMat, screening and relaxations of candidate slabs, 5 runs (at most 128 atoms): from 1.7 min (1 face) to 6.3 min (12 faces) on 16 vCPUs, summing to 15 min.", "r²SCAN+rVV10 relaxation in a fixed cell, 2 runs (9 k-points, cell with vacuum): 28 s (30 atoms, 6 steps) and 55 s (50 atoms, 7 steps) on 16 vCPUs (AMD EPYC).", "r²SCAN+rVV10 single point, 23 runs: from 13 s (20 atoms, 36 k-points) to 11 min (120 atoms, 20 k-points, cell with vacuum) on 16 vCPUs, summing to 55 min.", "r²SCAN+rVV10 single point, 7 runs: from 12 s (10 atoms, 48 k-points) to 85 s (30 atoms, 4 k-points, cell with vacuum) on 4 vCPUs, summing to 4.0 min.", "r²SCAN+rVV10 single point with band energies (50 atoms, 9 k-points, bands at 20 k-points, cell with vacuum): 81 s on 16 vCPUs (Intel Xeon).", "r²SCAN+rVV10 single point with band energies, 2 runs (10 atoms, bands at 1 k-point): 19 s (3×3×3 k-mesh) and 24 s (75 k-points) on 4 vCPUs (Intel Xeon).", "HSE06 single point with band energies (10 atoms, 75 k-points, bands at 1 k-point): 20 s on 16 vCPUs (AMD EPYC).", "HSE06 single point (30 atoms, 4 k-points, cell with vacuum): 28 s on 16 vCPUs (AMD EPYC).", "Together these used 20 vCPU-hours.", "These runs were for 8 cuts of its faces together."]}}